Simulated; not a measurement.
{"formula": "KTl2F8", "space_group": "C2/m", "property": "electric field gradients and quadrupole couplings", "method": {"name": "r²SCAN", "program": "dft", "known_error": "In our tests on 74 crystals, none a known magnet or with a U, 83 quadrupole couplings lay typically 10% from the measured ones, but small ones can be far off, and in four salts with nearly degenerate d orbitals Fe's Mössbauer splittings were mostly 1.6 to 3 times too large."}, "notes": ["The gradients are for atoms at rest. Vzz is the tensor's principal value of largest size. A coupling is the size of eQVzz/h, for the isotope's tabulated quadrupole moment Q (Stone, IAEA, INDC(NDS)-0833, 2021). A site's number counts its element's sites in the structure's order.", "Spin–orbit coupling is left out, which can move the gradients at and beside Tl. In our tests it moved some heavy elements' by next to nothing, and Bi's in Bi₂Se₃ by over half.", "We haven't compared a gradient at Tl with measurement, so the known error doesn't cover it.", "The gradients are those of the magnetic state, whose order, uneven filling of the orbitals or slight distortion can give a site a gradient or an asymmetry that the structure's symmetry forbids. Where it makes a site's atoms differ, the largest is given. An NQR line leaves out the hyperfine field of that order, which would split it.", "The remaining notes are on the crystal's structure and ground state.", "Where the moments lie on non-metals, the gap in r²SCAN can be far narrower than a hybrid functional's.", "r²SCAN can choose the wrong magnetic order, or give one to a crystal that really has none."], "caution": "Some of these results are doubtful; see the notes after them.", "values": {"sites": {"K": {"Vzz_1e21_V_per_m2": 0.78, "asymmetry": 0.94, "Vzz_axis": "along a (towards a neighbouring F)", "isotope": "39K", "quadrupole_coupling_size_MHz": 1.14, "highest_NQR_line_MHz": 0.649}, "Tl": {"Vzz_1e21_V_per_m2": -16.9, "asymmetry": 0.61}, "F1": {"Vzz_1e21_V_per_m2": 13.9, "asymmetry": 0.22}, "F2": {"Vzz_1e21_V_per_m2": 22.2, "asymmetry": 0.27}, "F3": {"Vzz_1e21_V_per_m2": 9.76, "asymmetry": 0.72}}}, "structure": {"cell": {"a": 6.755, "b": 10.896, "c": 4.203, "beta": 95.71}, "sites": [["K", "2a", 0, 0, 0], ["Tl", "4h", 0, 0.3095, 0.5], ["F", "4g", 0, 0.2534, 0], ["F", "4i", 0.4313, 0, 0.1914], ["F", "8j", 0.1983, 0.1345, 0.5352]], "relaxed_in": "r²SCAN", "starting_structure": "a calculated one from the Alexandria database"}, "ground_state": {"method": "r²SCAN", "program": "dft", "energy_above_hull_meV_per_atom": 19, "magnetic_order": "ferromagnetic", "kind_of_order_is_decided_in_this_method": false}, "notes_on_the_results": {"notes": ["Where the asymmetry is near 1, Vzz's sign and axis say little.", "The remaining notes are on the crystal's structure and ground state.", "The magnetic order is undecided, since the lowest states are too close to rank with confidence."]}, "run_times": {"this_property": ["r²SCAN single point with electric field gradients (11 atoms, 288 k-points, spin-polarised): 19 s on 16 vCPUs (Intel Xeon)."]}}